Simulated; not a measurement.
{"formula": "La12Co6Ag", "space_group": "Im-3", "property": "electric field gradients and quadrupole couplings", "method": {"name": "r²SCAN", "program": "dft", "known_error": "In our tests on 74 crystals, none a known magnet or with a U, 83 quadrupole couplings lay typically 10% from the measured ones, but small ones can be far off, and in four salts with nearly degenerate d orbitals Fe's Mössbauer splittings were mostly 1.6 to 3 times too large."}, "notes": ["The gradients are for atoms at rest. Vzz is the tensor's principal value of largest size. A coupling is the size of eQVzz/h, for the isotope's tabulated quadrupole moment Q (Stone, IAEA, INDC(NDS)-0833, 2021).", "The remaining notes are on the crystal's structure and ground state.", "r²SCAN puts the magnetic metals Cr, Fe and Co too low in energy beside many of their compounds, so one that has been made can seem unstable, most of all where that element is among its competing phases.", "r²SCAN can give a metal moments that are too large, or that the real one lacks, and can choose the wrong order."], "caution": "Some of these results are doubtful; see the notes after them.", "structure": {"cell": {"a": 10.163}, "sites": [["La", "24g", 0, 0.193, 0.31], ["Co", "12e", 0.1115, 0, 0.5], ["Ag", "2a", 0, 0, 0]], "relaxed_in": "r²SCAN", "starting_structure": "a calculated one from the Alexandria database"}, "values": {"sites": {"La": {"Vzz_1e21_V_per_m2": -9.06, "asymmetry": 0.31, "isotope": "139La", "quadrupole_coupling_size_MHz": 45.1, "highest_NQR_line_MHz": 9.58}, "Co": {"Vzz_1e21_V_per_m2": -3.55, "asymmetry": 0.17, "Vzz_axis": "along ⟨100⟩", "isotope": "59Co", "quadrupole_coupling_size_MHz": 36.0, "highest_NQR_line_MHz": 7.69}, "Ag": {"Vzz_1e21_V_per_m2": null}}}, "ground_state": {"method": "r²SCAN", "program": "dft", "energy_above_hull_meV_per_atom": 61, "magnetic_order": "ferrimagnetic"}, "notes_on_the_results": {"notes": ["In 10²¹ V/m², Vzz comes out as −0.12 (asymmetry 0.71) at Ag. That isn't given as a value, since it changes much with the k-points.", "By Löwdin's projections, Co's d orbitals hold 7.93 electrons, and dxy + dx²−y² − (dxz + dyz)/2 − dz² is −0.01, with z along the axis of Vzz. These counts move charge from anions to cations, so they compare only between sites with like neighbours, and to about 0.03 electron. A positive imbalance makes Vzz more positive, but uneven p orbitals, which aren't counted, often outweigh it.", "At La, a coarser mesh of k-points may change the gradient by up to a quarter, or by 0.04 × 10²¹ V/m² where it is small.", "The gradients are those of the magnetic state, whose order, uneven filling of the orbitals or slight distortion can give a site a gradient or an asymmetry that the structure's symmetry forbids. Where it makes a site's atoms differ, the largest is given. Vzz runs from −3.55 to −2.73 at Co and from −9.06 to −8.63 at La. An NQR line leaves out the hyperfine field of that order, which would split it.", "The remaining notes are on the crystal's structure and ground state.", "A non-collinear magnetic order, of which none was calculated, is likely to be lower.", "In its magnetic order, a distortion strains the crystal by up to 0.3% and shifts atoms by up to 0.01 Å, which is averaged out in the structure that is given."]}, "run_times": {"this_property": ["r²SCAN single point with electric field gradients, 2 runs (19 atoms, spin-polarised): 2.5 min (192 k-points) and 4.2 min (500 k-points) on 16 vCPUs (AMD EPYC).", "r²SCAN single point (19 atoms, 6×6×6 k-mesh, spin-polarised): 3.0 min on 16 vCPUs (AMD EPYC).", "Together these used 2.6 vCPU-hours."]}}